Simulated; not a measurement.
{"formula": "ZnS", "space_group": "P6_3mc", "property": "the elastic constants, and the bulk, shear and Young's moduli, in a hybrid", "method": {"name": "small strains in a hybrid, starting from the crystal as relaxed in B3LYP", "program": "dft", "run_in": "B3LYP", "as_run": ["The DFT code strained the relaxed crystal in B3LYP. Its stresses are corrected for a coarse k-mesh by runs of r²SCAN."], "in_general": "The crystal is strained slightly along each independent direction, in the hybrid that relaxed it and its own magnetic order. Each cell's atoms are relaxed on a coarse k-mesh, and r²SCAN's change of stress on a fine one corrects for that, except in a magnetic or correlated insulator, or where a strain nearly closes r²SCAN's gap. The moduli are Hill's means at 0 K. The DFT code relaxes the crystal and each strained cell's atoms, and gives the stresses. Our own scripts combine them and fit the constants."}, "notes": ["The DFT code strained the relaxed crystal in B3LYP. Its stresses are corrected for a coarse k-mesh by runs of r²SCAN."], "values": {"bulk_modulus_in_GPa": 68, "shear_modulus_in_GPa": 35, "Young's_modulus_in_GPa": 89}, "structure": {"cell": {"a": 3.883, "c": 6.364}, "sites": [["Zn", "2b", "1/3", "2/3", 0], ["S", "2b", "1/3", "2/3", 0.3747]], "relaxed_in": "B3LYP", "starting_structure": "a measured one from the Crystallography Open Database"}, "notes_on_the_results": {"notes": ["Elastic constants in GPa (atoms relaxed under strains of about 1%, x along a and y in the plane of a and b): C₁₁ = 117, C₁₂ = 48.7, C₁₃ = 35.8, C₃₃ = 136, C₄₄ = 29.6.", "A polycrystal, by Hill's mean: bulk modulus 67.8 GPa, shear modulus 34.7 GPa, Young's modulus 88.8 GPa, Poisson's ratio 0.28.", "Held at the hybrid's lattice and not its own, and with its atoms relaxed, r²SCAN gives a bulk modulus of 60.1 GPa and a shear modulus of 34.7 GPa."]}, "run_times": {"this_calculation": ["r²SCAN relaxation in a fixed cell for the elastic constants, 5 runs (4 atoms, 320 k-points): from 6 s (3 steps) to 23 s (4 steps) on 4 vCPUs (AMD EPYC), summing to 62 s.", "B3LYP relaxation in a fixed cell for the elastic constants, 4 runs (4 atoms, 75 k-points): from 9 s (2 steps) to 27 s (3 steps) on 16 vCPUs (AMD EPYC), summing to 69 s.", "r²SCAN single point for the elastic constants, 8 runs (4 atoms): from 2 s (75 k-points) to 7 s (320 k-points) on 4 vCPUs (AMD EPYC), summing to 30 s.", "Together these used 25 vCPU-minutes."]}}